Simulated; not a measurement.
{"formula": "Nb4NiAs", "space_group": "P4/mcc", "property": "electric field gradients and quadrupole couplings", "method": {"name": "r²SCAN", "program": "our DFT code", "known_error": "In our tests on 74 crystals, 83 quadrupole couplings of various elements lay typically 10% from the measured ones, and within 25% four times in five, though small ones can be far off."}, "notes": ["The gradients are for atoms at rest. Vzz is the tensor's principal value of largest size. A coupling is the size of eQVzz/h, for the isotope's tabulated quadrupole moment Q (Stone, IAEA, INDC(NDS)-0833, 2021).", "The gradient at Ni is less sure than the known error says. In our repeats of gradients over 0.3 × 10²¹ V/m² that passed our other checks, our DFT code's and VASP's sizes differed by over a quarter at 17 of 48 sites of Ni and 12 of 44 of Ir, against 4% of all others."], "caution": "Some of these results are doubtful; see the notes after them.", "values": {"sites": {"Nb": {"Vzz_1e21_V_per_m2": 4.21, "asymmetry": 0.58, "isotope": "93Nb", "quadrupole_coupling_size_MHz": 32.5, "highest_NQR_line_MHz": 5.27}, "Ni": {"Vzz_1e21_V_per_m2": 5.12, "asymmetry": 0.0, "isotope": "61Ni", "quadrupole_coupling_size_MHz": 20.1, "highest_NQR_line_MHz": 10.0}, "As": {"Vzz_1e21_V_per_m2": 17.7, "asymmetry": 0.0, "Vzz_axis": "along c (towards a neighbouring As)", "isotope": "75As", "quadrupole_coupling_size_MHz": 133, "highest_NQR_line_MHz": 66.6}}}, "structure": {"cell": {"a": 6.224, "c": 5.052}, "sites": [["Nb", "8m", 0.1513, 0.3325, 0], ["Ni", "2a", 0, 0, 0.25], ["As", "2c", 0.5, 0.5, 0.25]], "relaxed_in": "r²SCAN", "starting_structure": "a calculated one from the Alexandria database"}, "ground_state": {"method": "r²SCAN", "program": "our DFT code", "energy_above_hull_meV_per_atom": 82, "magnetic_order": "none"}, "notes_on_the_results": {"notes": ["By Löwdin's projections, As's p orbital along the axis of Vzz holds 1.00 electrons, and the two across it 1.29 each on average. These counts move charge from anions to cations, so they compare only between sites with like neighbours, and to about 0.03 electron. In our tests such counts followed large changes of a gradient, but not always those of about 10%.", "At Nb and Ni, a coarser mesh of k-points may change the gradient by up to a quarter, or by 0.04 × 10²¹ V/m² where it is small."]}, "run_times": {"this_property": ["Our DFT code, r²SCAN single point with electric field gradients (12 atoms, 900 k-points): 9 s on 16 vCPUs (AMD EPYC).", "Our DFT code, r²SCAN single point with electric field gradients (12 atoms, 432 k-points): 45 s on 4 vCPUs (Intel Xeon).", "Our DFT code, r²SCAN single point (12 atoms, 432 k-points): 62 s on 4 vCPUs (Intel Xeon).", "Together these used 9.5 vCPU-minutes."]}}